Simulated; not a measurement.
{"formula": "Ta2RhIrSn2", "space_group": "Pm", "property": "band gap under pressure", "method": {"name": "r²SCAN, from cells of slightly less and more volume with the shape and atoms relaxed, at 0 K", "program": "dft", "known_error": "In our tests of r²SCAN on nine mostly stiff crystals without moments, the gap's dE/d ln V was on average 1.0 eV from the measured one and its dE/dP 7 meV per GPa, though a soft crystal's error per GPa can be many times that."}, "notes": ["The slopes leave out spin–orbit coupling, which can change them.", "The remaining notes are on the crystal's structure and ground state.", "In an intermetallic compound, boride, carbide or silicide of a transition metal, the gap in r²SCAN can be too wide as well as too narrow."], "caution": "Some of these results are doubtful; see the notes after them.", "structure": {"cell": {"a": 7.563, "b": 4.367, "c": 14.48, "beta": 100.03}, "sites": [["Ta", "1a", 0, 0, 0], ["Ta", "1a", 0.2492, 0, 0.7493], ["Ta", "1a", 0.4987, 0, 0.4987], ["Ta", "1a", 0.7495, 0, 0.2492], ["Ta", "1b", 0.0013, 0.5, 0.4998], ["Ta", "1b", 0.2507, 0.5, 0.2499], ["Ta", "1b", 0.5007, 0.5, 1], ["Ta", "1b", 0.7512, 0.5, 0.7497], ["Rh", "1a", 0.0626, 0, 0.1875], ["Rh", "1a", 0.5628, 0, 0.6868], ["Rh", "1a", 0.8124, 0, 0.4366], ["Rh", "1b", 0.563, 0.5, 0.1875], ["Ir", "1a", 0.3128, 0, 0.9373], ["Ir", "1b", 0.0624, 0.5, 0.6868], ["Ir", "1b", 0.3124, 0.5, 0.4366], ["Ir", "1b", 0.8128, 0.5, 0.9373], ["Sn", "1a", 0.1213, 0, 0.3734], ["Sn", "1a", 0.3756, 0, 0.1264], ["Sn", "1a", 0.6244, 0, 0.873], ["Sn", "1a", 0.8712, 0, 0.6229], ["Sn", "1b", 0.1256, 0.5, 0.8748], ["Sn", "1b", 0.3788, 0.5, 0.6255], ["Sn", "1b", 0.6283, 0.5, 0.3742], ["Sn", "1b", 0.876, 0.5, 0.1265]], "relaxed_in": "r²SCAN", "starting_structure": "a calculated one from the Open Quantum Materials Database"}, "values": {"gap_slope_with_pressure_meV_per_GPa": 1.8, "gap_slope_with_log_volume_eV": -0.34, "least_direct_gap_slope_with_log_volume_eV": -0.34, "hydrostatic_bulk_modulus_GPa": 189}, "ground_state": {"method": "r²SCAN", "program": "dft", "energy_above_hull_meV_per_atom": 0, "band_gap_eV": 1.17, "band_gap_with_spin_orbit_eV": 1.14, "magnetic_order": "none"}, "notes_on_the_results": {"notes": ["With 2% less and more volume (steps of 0.02 in ln V), and the shape and atoms relaxed, the pressure changes by +3.95 and −3.61 GPa, which is a bulk modulus of 189 GPa. Each 1% of volume changes a by 0.33%, b by 0.33% and c by 0.34%, and the angles too.", "The r²SCAN gap changes by +6 meV when squeezed and by −8 meV when stretched, so dE/d ln V is −0.34 eV and dE/dP is 1.8 meV per GPa.", "The gap stays direct, so the least direct gap has nearly the same slope.", "A slope of under 1 eV in the volume is within the method's error, so even its sign is unsure."]}, "run_times": {"this_property": ["r²SCAN relaxation in a fixed cell, 7 runs (24 atoms, 80 k-points): from 47 s (4 steps) to 81 s (3 steps) on 16 vCPUs, summing to 7.2 min.", "r²SCAN single point with band energies, 3 runs (24 atoms, 24 k-points, bands at 34 k-points): 16 to 30 s each on 16 vCPUs, summing to 63 s.", "Together these used 2.2 vCPU-hours."]}}